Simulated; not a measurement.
{"formula": "IrSb3", "space_group": "Im-3", "property": "electric field gradients and quadrupole couplings", "method": {"name": "r²SCAN", "program": "dft", "known_error": "These runs use's own PAW data, which differ from the ground state's."}, "notes": ["The gradients are for atoms at rest. Vzz is the tensor's principal value of largest size. A coupling is the size of eQVzz/h, for the isotope's tabulated quadrupole moment Q (Stone, IAEA, INDC(NDS)-0833, 2021).", "Spin–orbit coupling is left out, which can move the gradients at and beside Ir and Sb. In our tests it moved some heavy elements' by next to nothing, and Bi's in Bi₂Se₃ by over half.", "The remaining notes are on the crystal's structure and ground state.", "The ground state's two gaps alone don't show whether spin–orbit coupling has inverted the bands."], "caution": "The crystal's structure or ground state is in some doubt; see the notes after the results.", "structure": {"cell": {"a": 9.327}, "sites": [["Ir", "8c", 0.25, 0.25, 0.25], ["Sb", "24g", 0, 0.1534, 0.3397]], "relaxed_in": "r²SCAN", "starting_structure": "a measured one from the Crystallography Open Database"}, "values": {"sites": {"Ir": {"Vzz_1e21_V_per_m2": -3.64, "asymmetry": 0.0, "Vzz_axis": "along ⟨111⟩", "isotope": "191Ir", "quadrupole_coupling_size_MHz": 71.8, "highest_NQR_line_MHz": 35.9}, "Sb": {"Vzz_1e21_V_per_m2": -17.8, "asymmetry": 0.72, "isotope": "121Sb", "quadrupole_coupling_size_MHz": 234, "highest_NQR_line_MHz": 64.9}}}, "ground_state": {"method": "r²SCAN", "program": "dft", "energy_above_hull_meV_per_atom": 0, "magnetic_order": "none"}, "notes_on_the_results": {"notes": ["Among the atoms of Ir, Vzz lies along 4 different directions.", "By Löwdin's projections in the DFT code, Ir's d orbitals hold 8.17 electrons, and dxy + dx²−y² − (dxz + dyz)/2 − dz² is −0.07, with z along the axis of Vzz. These counts move charge from anions to cations, so they compare only between sites with like neighbours, and to about 0.03 electron. A positive imbalance makes Vzz more positive, but uneven p orbitals, which aren't counted, often outweigh it.", "The gradient at Ir is less sure than the known error says.", "The remaining notes are on the crystal's structure and ground state.", "In r²SCAN, a gap as narrow as this crystal's is often half the real one, or less."]}, "run_times": {"this_property": ["r²SCAN single point with electric field gradients (16 atoms, 5×5×5 k-mesh): 18 s on 4 vCPUs (Intel Xeon).", "r²SCAN single point (16 atoms, 5×5×5 k-mesh): 21 s on 4 vCPUs (AMD EPYC).", "Together these used 2.6 vCPU-minutes."]}}